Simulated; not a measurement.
{"formula": "Sr2PtN2", "space_group": "I4/mmm", "property": "Bader charges", "method": {"name": "r²SCAN, with Bader's analysis of the density", "program": "our DFT code", "known_error": "In our tests on over 100 crystals, our DFT code's and VASP's mean charges of an element differed by 0.01 e in the median, and by about 0.3 e at most, in perchlorates, where our DFT code's match a calculation with all the electrons."}, "notes": ["A Bader charge is not an oxidation state: in a salt it's usually smaller, and in an alloy it also counts how the atoms share the space.", "Our own script averages the atoms' charges, and gives any maximum of the density on a bond between two like atoms of a non-metal or metalloid to those atoms.", "The values leave out spin–orbit coupling.", "The remaining notes are on the crystal's structure and ground state.", "The ground state's two gaps alone don't show whether spin–orbit coupling has inverted the bands.", "The magnetic orders were compared without spin–orbit coupling, which is strong on Pt, and can change which is lowest.", "r²SCAN can choose the wrong magnetic order, or give one to a crystal that really has none."], "caution": "The crystal's structure or ground state is in some doubt; see the notes after the results.", "values": {"mean_charges_e": {"Sr": 1.49, "Pt": -0.11, "N": -1.43}, "mean_basin_volumes_Å3": {"Sr": 17.7, "Pt": 26.1, "N": 16.9}}, "structure": {"cell": {"a": 3.859, "c": 12.813}, "sites": [["Sr", "4e", 0, 0, 0.3516], ["Pt", "2a", 0, 0, 0], ["N", "4e", 0, 0, 0.1493]], "relaxed_in": "r²SCAN", "starting_structure": "a calculated one from the Materials Project"}, "ground_state": {"method": "r²SCAN", "program": "our DFT code", "energy_above_hull_meV_per_atom": 5, "magnetic_order": "antiferromagnetic"}, "notes_on_the_results": {"notes": ["The remaining notes are on the crystal's structure and ground state.", "Without a U, the gap in r²SCAN of a compound with moments on an open d shell can be several times too narrow."]}, "run_times": {"this_property": ["Our DFT code, r²SCAN single point with Bader charges (10 atoms, 200 k-points, spin-polarised): 25 s on 4 vCPUs (AMD EPYC)."]}}